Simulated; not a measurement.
{"formula": "BaFe2(SeO3)4", "space_group": "P2/c", "property": "band gap and magnetic moments under pressure", "method": {"name": "r²SCAN+U (U = 2.5 eV on Fe), from cells of slightly less and more volume with the shape and atoms relaxed, at 0 K", "program": "dft", "known_error": "In our tests of r²SCAN on nine mostly stiff crystals without moments, the gap's dE/d ln V was on average 1.0 eV from the measured one and its dE/dP 7 meV per GPa, though a soft crystal's error per GPa can be many times that, and those tests say nothing of a magnet's slopes."}, "notes": ["The remaining notes are on the crystal's structure and ground state.", "In our tests on oxides, the gap in r²SCAN with a U missed measured ones by 0.5 eV on average, and was about as often too wide as too narrow.", "r²SCAN+U can choose the wrong magnetic order, or give one to a crystal that really has none."], "caution": "Some of these results are doubtful; see the notes after them.", "structure": {"cell": {"a": 10.147, "b": 5.262, "c": 13.892, "beta": 130.37}, "sites": [["Ba", "2e", 0, 0.4333, 0.25], ["Fe", "2a", 0, 0, 0], ["Fe", "2b", 0.5, 0.5, 0], ["Se", "4g", 0.2529, 0.4946, 0.095], ["Se", "4g", 0.342, 0.0075, 0.8179], ["O", "4g", 0.0907, 0.3124, 0.9689], ["O", "4g", 0.1382, 0.0784, 0.1852], ["O", "4g", 0.1857, 0.2112, 0.5281], ["O", "4g", 0.2962, 0.2881, 0.852], ["O", "4g", 0.3501, 0.1938, 0.4178], ["O", "4g", 0.4214, 0.4481, 0.099]], "relaxed_in": "r²SCAN+U (U = 2.5 eV on Fe)", "starting_structure": "a measured one from the Crystallography Open Database"}, "values": {"gap_slope_with_pressure_meV_per_GPa": 9.6, "gap_slope_with_log_volume_eV": -0.51, "least_direct_gap_slope_with_log_volume_eV": -0.35, "log_moment_slope_with_log_volume": 0.0, "hydrostatic_bulk_modulus_GPa": 52.6}, "ground_state": {"method": "r²SCAN+U", "program": "dft", "energy_above_hull_meV_per_atom": 0, "band_gap_eV": 2.57, "magnetic_order": "antiferromagnetic"}, "notes_on_the_results": {"notes": ["With 2% less and more volume (steps of 0.02 in ln V), and the shape and atoms relaxed, in the same magnetic order, the pressure changes by +1.11 and −1.00 GPa, which is a bulk modulus of 52.6 GPa. Each 1% of volume changes a by 0.42%, b by 0.20% and c by 0.47%, and the angles too.", "The r²SCAN+U gap changes by +10 meV when squeezed and by −11 meV when stretched, so dE/d ln V is −0.51 eV and dE/dP is 9.6 meV per GPa.", "The least direct gap changes by +7 meV when squeezed and by −7 meV when stretched, so its dE/d ln V is −0.35 eV and its dE/dP is 6.7 meV per GPa.", "The integral of the spin density's size, which is 0.52 μB per atom, changes by −0.01% when squeezed and by +0.01% when stretched, so d ln m/d ln V is 0.00.", "A slope of under 1 eV in the volume is within the method's error, so even its sign is unsure."]}, "run_times": {"this_property": ["r²SCAN+U relaxation in a fixed cell, 9 runs (76 atoms, 45 k-points, spin-polarised): from 1.9 min (3 steps) to 11 min (6 steps) on 16 vCPUs, summing to 35 min.", "r²SCAN+U single point with band energies, 3 runs (76 atoms, 45 k-points, spin-polarised): from 2.3 min (bands at 24 k-points) to 2.5 min (bands at 33 k-points) on 16 vCPUs (AMD EPYC), summing to 7.1 min.", "Together these used 11 vCPU-hours."]}}